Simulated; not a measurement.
{"formula": "PdGa6Al", "space_group": "C2/m", "property": "relaxed structure and formation energy", "method": {"name": "r²SCAN", "program": "dft", "known_error": "On alloys and other crystals with few anions or none in our tests, it missed measured formation enthalpies by 0.05 eV per atom and volumes by 1.5% on average. Its competing phases and elements may have used any of our builds. Put on one zero, their energies agreed within 0.13 meV per atom in nine of ten, but about one magnetic run in fifty ended in another state."}, "notes": ["A learned potential took the relaxation's first steps, and DFT finished it. No distortion of lower symmetry was looked for, except any that an order of spins or orbitals brings, so the crystal may be unstable against one.", "The hull is built from a list of measured and predicted phases of these elements, in the same method. Most of those were relaxed by a learned potential and then loosely by DFT, which in a few left the potential's cell as it was.", "In our tests the cohesive energies of 22 transition metals missed by 0.4 eV per atom on average, and a compound carries its elements' errors in proportion.", "The states at the Fermi level are averaged over about 0.1 eV.", "A label such as Ga1 counts that element's sites, in the structure's order.", "The formation energy is relative to fcc Pd (ferromagnetic in r²SCAN, unlike the real metal; the moments lower that metal by about 10 meV per Pd atom), α-Ga and fcc Al.", "Our list of phases has no other structure of this formula, so none was compared."], "structure": {"cell": {"a": 4.536, "b": 11.845, "c": 5.236, "beta": 89.35}, "sites": [["Pd", "2a", 0, 0, 0], ["Ga", "4i", 0.5024, 0, 0.7522], ["Ga", "8j", 0.1142, 0.199, 0.2474], ["Al", "2c", 0, 0, 0.5]], "relaxed_in": "r²SCAN", "before_relaxation": {"source": "a calculated one from the Alexandria database", "space_group": "C2/m", "cell": {"a": 4.66, "b": 11.98, "c": 5.25, "beta": 90.76}, "sites": [["Pd", "2a", 0, 0, 0], ["Ga", "4i", 0.4997, 0, 0.7515], ["Ga", "8j", 0.1219, 0.1995, 0.25], ["Al", "2c", 0, 0, 0.5]]}}, "values": {"formation_energy_eV_per_atom": -0.122, "energy_above_hull_meV_per_atom": 109, "cohesive_energy_eV_per_atom": 3.21, "band_gap_eV": 0.0, "states_at_fermi_level_per_eV_per_atom": 0.31, "unenhanced_sommerfeld_coefficient_mJ_per_K2_per_mol_of_atoms": 0.72, "density_g_per_cm3": 6.51, "volume_Å3_per_atom": 17.58, "magnetic_order": "none", "dimensions_of_bonding": 3, "is_polar": false, "nearest_neighbours_Å": {"Ga–Ga": 2.57, "Ga–Al": 2.6, "Pd–Ga": 2.61}, "neighbours": {"Pd": "8 Ga (2 at 2.61, 2 at 2.62 and 4 at 2.74 Å) and 2 Al at 2.62 Å", "Ga1": "4 Ga (1 at 2.60, 1 at 2.64 and 2 at 2.93 Å), 2 Al at 2.60 and 2.65 Å and 2 Pd at 2.61 and 2.62 Å", "Ga2": "7 Ga at 2.57 to 3.17 Å, 1 Pd at 2.74 Å and 1 Al at 2.75 Å", "Al": "8 Ga (2 at 2.60, 2 at 2.65 and 4 at 2.75 Å) and 2 Pd at 2.62 Å"}, "lowest_mixture_of_other_formulas": [{"formula": "Ga", "share_of_atoms": 0.75}, {"formula": "PdAl", "space_group": "P2_13", "share_of_atoms": 0.25, "formation_energy_eV_per_atom": -0.926, "structure_is_from": "the Materials Project"}], "energy_above_that_mixture_meV_per_atom": 109}, "notes_on_the_results": {"notes": ["No moments survive from a start with parallel spins."]}, "run_times": {"relaxation_and_ground_state": ["The learned potential PET-MAD, first guess at the structure, which DFT may not use (8 atoms): 11 s on 4 vCPUs (AMD EPYC).", "r²SCAN single point, 3 runs (8 atoms): from 13 s (216 k-points, light settings) to 22 s (216 k-points, spin-polarised, light settings) on 4 vCPUs (Intel Xeon), summing to 50 s.", "r²SCAN single point (8 atoms, 768 k-points): 14 s on 16 vCPUs (Intel Xeon).", "r²SCAN relaxation, 2 runs (8 atoms): 18 s (320 k-points, 6 steps) and 19 s (768 k-points, 5 steps) on 16 vCPUs (Intel Xeon).", "r²SCAN single point with band energies (8 atoms, 320 k-points, bands at 428 k-points): 20 s on 16 vCPUs (Intel Xeon).", "Together these used 23 vCPU-minutes."]}}